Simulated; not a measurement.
{"formula": "Tl4TeIF", "space_group": "P2_1/m", "property": "Bader charges", "method": {"name": "r²SCAN+rVV10, with Bader's analysis of the density", "program": "our DFT code", "known_error": "In our tests on over 100 crystals, our DFT code's and VASP's mean charges of an element differed by 0.01 e in the median, and by about 0.3 e at most, in perchlorates, where our DFT code's match a calculation with all the electrons."}, "notes": ["Sites are numbered by element in the order of the structure's list, and are given only where an element's atoms differ by 0.05 e or more.", "A Bader charge is not an oxidation state: in a salt it's usually smaller, and in an alloy it also counts how the atoms share the space.", "Our own script averages the atoms' charges, and gives any maximum of the density on a bond between two like atoms of a non-metal or metalloid to those atoms.", "The values leave out spin–orbit coupling.", "The remaining notes are on the crystal's structure and ground state.", "Without spin–orbit coupling, a narrow gap in r²SCAN+rVV10 of a compound of Sb, Te, Hg or Tl can be too wide as well as too narrow.", "With spin–orbit coupling a gap in r²SCAN+rVV10 is usually too narrow, so it needn't be nearer the real one than the gap without."], "structure": {"cell": {"a": 6.823, "b": 7.122, "c": 10.072, "beta": 113.3}, "sites": [["Tl", "2e", 0.135, 0.25, 0.4416], ["Tl", "2e", 0.1426, 0.25, 0.8752], ["Tl", "4f", 0.4063, 0.0154, 0.2475], ["Te", "2e", 0.7486, 0.25, 0.5423], ["I", "2e", 0.7551, 0.25, 0.0853], ["F", "2e", 0.3416, 0.25, 0.7182]], "relaxed_in": "r²SCAN+rVV10", "starting_structure": "a calculated one from the Alexandria database"}, "values": {"mean_charges_e": {"Tl": 0.55, "Te": -0.79, "I": -0.61, "F": -0.79}, "charges_of_unlike_sites_e": {"Tl1": 0.52, "Tl2": 0.6, "Tl3": 0.54}, "mean_basin_volumes_Å3": {"Tl": 30.6, "Te": 41.2, "I": 46.6, "F": 14.3}}, "ground_state": {"method": "r²SCAN+rVV10", "program": "our DFT code", "energy_above_hull_meV_per_atom": 32, "magnetic_order": "none"}, "run_times": {"this_property": ["Our DFT code, r²SCAN+rVV10 single point with Bader charges (14 atoms, 90 k-points): 13 s on 16 vCPUs (Intel Xeon)."]}}